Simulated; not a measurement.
{"formula": "Y2CuGe6", "space_group": "Amm2", "property": "Bader charges", "method": {"name": "r²SCAN, with Bader's analysis of the density", "program": "our DFT code", "known_error": "In our tests on over 100 crystals, our DFT code's and VASP's mean charges of an element differed by 0.01 e in the median, and by about 0.3 e at most, in perchlorates, where our DFT code's match a calculation with all the electrons."}, "notes": ["Sites are numbered by element in the order of the structure's list, and are given only where an element's atoms differ by 0.05 e or more.", "A Bader charge is not an oxidation state: in a salt it's usually smaller, and in an alloy it also counts how the atoms share the space.", "Our own script averages the atoms' charges, and gives any maximum of the density on a bond between two like atoms of a non-metal or metalloid to those atoms.", "Electrons between the atoms, as in an electride, count as an atom's unless the density has a maximum there.", "The remaining notes are on the crystal's structure and ground state.", "A real form can lie above another if it is made at high pressure or temperature. DFT can also misrank two forms, as r²SCAN puts rutile above anatase, and hcp Co above bcc."], "caution": "The crystal's structure or ground state is in some doubt; see the notes after the results.", "values": {"mean_charges_e": {"Y": 1.64, "Cu": -0.4, "Ge": -0.48}, "charges_of_unlike_sites_e": {"Ge1": -0.22, "Ge2": -0.29, "Ge3": -0.19, "Ge4": -0.29, "Ge5": -0.99, "Ge6": -0.9}, "mean_basin_volumes_Å3": {"Y": 15.7, "Cu": 14.2, "Ge": 21.6}}, "structure": {"cell": {"a": 4.095, "b": 4.009, "c": 21.33}, "sites": [["Y", "2a", 0, 0, 0], ["Y", "2a", 0, 0, 0.3347], ["Cu", "2b", 0.5, 0, 0.5564], ["Ge", "2a", 0, 0, 0.6155], ["Ge", "2a", 0, 0, 0.7307], ["Ge", "2b", 0.5, 0, 0.1163], ["Ge", "2b", 0.5, 0, 0.2319], ["Ge", "2b", 0.5, 0, 0.4479], ["Ge", "2b", 0.5, 0, 0.8768]], "relaxed_in": "r²SCAN", "starting_structure": "a calculated one from the Materials Project"}, "ground_state": {"method": "r²SCAN", "program": "our DFT code", "energy_above_hull_meV_per_atom": 67, "magnetic_order": "none"}, "notes_on_the_results": {"notes": ["The remaining notes are on the crystal's structure and ground state.", "The crystal lies 67 meV per atom above another structure of this formula, one built by analogy with a form of Dy₂PdGe₆, in space group Cmce."]}, "run_times": {"this_property": ["Our DFT code, r²SCAN single point with Bader charges (9 atoms, 560 k-points): 46 s on 4 vCPUs (AMD EPYC)."]}}